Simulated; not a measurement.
{"formula": "CaH2", "space_group": "Pnma", "property": "core-level shift in X-ray photoemission", "of": {"line": "Ca 2p", "reference": "calcium, in space group 225"}, "method": {"name": "r²SCAN without spin–orbit coupling, with a core electron taken out of one atom in a supercell of 48 atoms, and the valence electrons relaxed (ΔSCF). Our own script subtracts the reference crystal's result", "program": "VASP 6.6.1, with our DFT code and pydefect 0.10.1 for a charged supercell's images", "known_error": "In our tests on 31 lines of mostly covalent crystals with a gap and no oxygen or halogen, it missed the measured shifts by 0.3 eV on average, usually too high, and by about 0.9 in diamond, AlN and ZnS, while in ionic oxides most shifts were about 1 eV too high."}, "notes": ["The hole leaves the supercell charged. The screening part includes a correction of +0.61 eV for its periodic images, with the electrons' permittivity of 4.0 to 4.2 that our DFT code gives in r²SCAN.", "Counted from the valence band's top, as the known error's measurements of such crystals are too, a shift tells as much of that top as of the atom's charge. Counted from the Fermi level, as most spectra are, the line would lie higher by up to that top's real distance from the conduction band. The top is r²SCAN's, whose error differs between kinds of state, so a small shift between two crystals with unlike tops may be the functional's.", "A positive shift is a higher binding energy than the reference's. The initial-state part is from the level's depth in the ground state, and the screening part is positive where the hole is screened less well than in the reference. Satellites, vibrations and surfaces are left out.", "The level's depth is from the crystal's own cell, and the screening part from two runs of the supercell with the same settings, with the hole and without. There the hole's atom is a species of its own, and the others may have softer PAW files.", "The reference was calculated at its measured structure.", "The remaining notes are on the crystal's structure and ground state.", "The gap in r²SCAN is typically 20 to 30% too narrow, by our tests."], "caution": "The crystal's structure or ground state is in some doubt; see the notes after the results.", "values": {"binding_energy_from_the_valence_band_top_eV": 344.65, "binding_energy_shift_eV": -1.55, "initial_state_part_eV": -3.47, "screening_part_eV": 1.92, "counted_from": "the valence band's top", "reference_counted_from": "the Fermi level"}, "structure": {"cell": {"a": 5.888, "b": 3.555, "c": 6.759}, "sites": [["Ca", "4c", 0.2392, 0.25, 0.1111], ["H", "4c", 0.3557, 0.25, 0.4278], ["H", "4c", 0.4737, 0.25, 0.8238]], "relaxed_in": "r²SCAN", "starting_structure": "a measured one from the Crystallography Open Database"}, "ground_state": {"method": "r²SCAN", "program": "our DFT code", "energy_above_hull_meV_per_atom": 0, "magnetic_order": "none"}, "notes_on_the_results": {"notes": ["The remaining notes are on the crystal's structure and ground state.", "Only estimates put some other structures of this formula higher, so one may still be lower. They rest partly on a stored DFT result in VASP's r²SCAN, shifted by a fit to the scale of our DFT code's r²SCAN, and partly on a structure that a learned potential relaxed, and DFT didn't."]}, "run_times": {"this_property": ["Our DFT code, r²SCAN DFPT permittivity and Born charges with their ground state (12 atoms, 60 k-points, further k-points of its own for the field's response): 8 s on 16 vCPUs (AMD EPYC).", "pydefect, image-charge correction: 2 s on 4 vCPUs (Intel Xeon).", "Its runs, timed or not, include those on its reference."]}}